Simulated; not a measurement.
{"formula": "CsGdMnS3", "space_group": "Cmcm", "property": "band gap", "method": {"name": "HSE06, without phonons or spin–orbit coupling", "program": "dft", "known_error": "In our tests on 44 magnetic insulators of 3d metals, HSE06 missed the measured gap, mostly an edge of absorption, by 0.7 eV on average, and was usually too wide."}, "notes": ["Whether the gap is direct is judged in the zone of the magnetic cell, which is twice as large as the crystal's primitive cell and folds its bands.", "Excitations within a partly filled d shell can absorb light far below this gap.", "HSE06 with spin–orbit coupling isn't set up here for magnets.", "The remaining notes are on the crystal's structure and ground state.", "r²SCAN+rVV10 can choose the wrong magnetic order, or give one to a crystal that really has none."], "structure": {"cell": {"a": 4.063, "b": 15.219, "c": 10.741}, "sites": [["Cs", "4c", 0, 0.2629, 0.25], ["Gd", "4a", 0, 0, 0], ["Mn", "4c", 0, 0.5406, 0.25], ["S", "4c", 0, 0.9521, 0.25], ["S", "8f", 0, 0.3831, 0.5594]], "relaxed_in": "r²SCAN+rVV10", "starting_structure": "a calculated one from the Open Quantum Materials Database"}, "values": {"band_gap_eV": 3.09, "gap_type": "indirect", "least_direct_gap_eV": 3.13, "band_gap_with_spin_orbit_eV": null}, "ground_state": {"method": "r²SCAN+rVV10", "program": "dft", "energy_above_hull_meV_per_atom": 0, "band_gap_eV": 2.01, "magnetic_order": "antiferromagnetic"}, "run_times": {"this_property": ["HSE06 single point with band energies (24 atoms, 12 k-points, bands at 7 k-points, spin-polarised): 70 s on 32 vCPUs (Intel Xeon)."]}}